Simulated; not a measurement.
{"formula": "Ca3CuAl3Sn2", "space_group": "P-62m", "property": "optical response and colour of a metal", "method": {"name": "r²SCAN", "program": "dft", "known_error": "In our tests on 21 metals, its reflectance near 633 nm missed the measured one by 4 percentage points in the median, but by 19 to 28 in copper, TiN and AuAl₂, and in an earlier test by 38 in VN."}, "notes": ["The spectrum is that of independent particles, without local fields or spin–orbit coupling. The free electrons' damping isn't calculated, but taken as 0.1 eV. The transitions between bands are smeared by 0.1 eV, and their lifetimes, which would smooth peaks and dips, are left out.", "A reflectance is a flat surface's at normal incidence, and the colour is that of its mirror reflection in daylight. They and ε are means over polarisations. The film is free-standing and has that mean ε, and the sunlight is AM1.5G. The sphere is far smaller than the wavelength, and a value for a range is a mean over photon energy.", "The lowest plasmon is taken as the first energy at which ε₁ rises through zero with an ε₂ under 2, or under 5 if that zero is sharp. The strongest peak of energy loss can lie far higher. Over 8 eV ε₁ often grazes zero, so the plasmon can be many eV wide, and another zero could have counted. Its energy hasn't been tested against measurement."], "values": {"unscreened_plasma_energy_of_free_electrons_eV": 2.98, "polarisation_of_plasmon_and_onset": "none, as they are those of the mean ε", "lowest_plasmon_eV": 13.24, "interband_onset_eV": null, "reflectance_percent": {"450 nm": 54, "550 nm": 57, "633 nm": 58, "650 nm": 59}, "permittivity_at_633_nm": {"ε1": -1.9, "ε2": 24}, "interband_ε2": {"0.5 eV": 9.5, "0.75 eV": 22, "1 eV": 60, "1.25 eV": 39, "1.5 eV": 25, "2 eV": 24, "3 eV": 14, "5 eV": 5.4}, "plasmonic_quality_−ε1/ε2_at_633_nm": 0.08, "colour_CIELAB": {"L*": 81, "a*": -1, "b*": 3, "C*": 3}, "sunlight_absorbed_by_an_opaque_piece_percent": 41, "daylight_through_a_10_nm_film_percent": 21, "width_of_hyperbolic_range_eV": 0.0, "absorption_of_a_small_sphere_in_water_um2_per_um3": {"400 to 700 nm": 16, "700 to 1350 nm": 4.3}, "mean_interband_ε2_from_800_to_2500_nm": 35}, "structure": {"cell": {"a": 7.264, "c": 4.462}, "sites": [["Ca", "3f", 0.4068, 0, 0], ["Cu", "1a", 0, 0, 0], ["Al", "3g", 0.7783, 0, 0.5], ["Sn", "2d", "1/3", "2/3", 0.5]], "relaxed_in": "r²SCAN", "starting_structure": "a calculated one from the Alexandria database"}, "ground_state": {"method": "r²SCAN", "program": "dft", "energy_above_hull_meV_per_atom": 68, "magnetic_order": "none"}, "notes_on_the_results": {"notes": ["The mean ε₁ first rises through zero at 0.46 eV, but with an ε₂ of 18 that is too damped to count as a plasmon. The lowest zero that is sharp, or has little loss, is the plasmon at 13.24 eV.", "Up to 8 eV, the mean ε₂ of the transitions between bands has a local peak of 60 at 1.0 eV. It is already over 1 at 0.3 eV, the lowest energy that is looked at, so no onset is given. A clear window, in which it stays under 1 just above the plasmon, is looked for only where the plasmon lies under 5 eV.", "At 633 nm, depending on the polarisation, it reflects 58% across c and 60% along c, a contrast of 2 points.", "The absorption of a small sphere of it in water has no strong, clear peak between 0.5 and 5 eV, but rises to 104 μm² per μm³ by 5 eV. The sphere's plasmon needs ε₁ near −3.5 and a small ε₂.", "From 2.89 eV to 4.17 eV, ε₁ is negative for one polarisation and positive for another, and that is the widest of several such stretches. But to count as hyperbolic it has to be larger in size than ε₂ in both, and no such range is 0.05 eV wide. Within that stretch it comes nearest at 3.16 eV, where ε is −9.2 + 14i across c and 3.4 + 7.3i along c."]}, "run_times": {"this_property": ["r²SCAN single point with independent-particle optics (9 atoms, 360 k-points, 117 bands, k·p interpolation between the k-points): 89 s on 4 vCPUs (AMD EPYC)."]}}